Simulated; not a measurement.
{"formula": "KAgYBr6", "space_group": "C2", "property": "band gap", "method": {"name": "HSE06, without phonons or spin–orbit coupling", "program": "dft", "known_error": "We have no test on such magnets, and in our tests on 44 magnetic insulators of 3d metals HSE06 missed the measured gap by 0.7 eV on average."}, "notes": ["Whether the gap is direct is judged in the zone of the magnetic cell, which is twice as large as the crystal's primitive cell and folds its bands.", "The remaining notes are on the crystal's structure and ground state.", "r²SCAN+rVV10 can choose the wrong magnetic order, or give one to a crystal that really has none."], "structure": {"cell": {"a": 7.454, "b": 11.746, "c": 6.976, "beta": 94.93}, "sites": [["K", "2a", 0, 0, 0], ["Ag", "2b", 0, 0.3199, 0.5], ["Y", "2b", 0, 0.6664, 0.5], ["Br", "4c", 0.1208, 0.4802, 0.7375], ["Br", "4c", 0.1845, 0.804, 0.7602], ["Br", "4c", 0.187, 0.1655, 0.7034]], "relaxed_in": "r²SCAN+rVV10", "starting_structure": "a calculated one from the Alexandria database"}, "values": {"band_gap_eV": 1.17, "gap_type": "indirect", "least_direct_gap_eV": 1.28, "sizes_of_the_largest_moments_within_atomic_spheres_μB": {"Ag": 0.33, "Br": 0.13}}, "ground_state": {"method": "r²SCAN+rVV10", "program": "dft", "energy_above_hull_meV_per_atom": 53, "band_gap_eV": 0.44, "magnetic_order": "antiferromagnetic"}, "run_times": {"this_property": ["HSE06 single point with band energies (18 atoms, 12 k-points, bands at 9 k-points, spin-polarised): 61 s on 32 vCPUs (Intel Xeon)."]}}